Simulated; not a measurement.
{"material": "NiAl(110) on SiC(110) (zinc blende structure)", "family": "metal films on covalent crystals", "design": {"metal": "NiAl(110)", "substrate": "SiC(110)"}, "interface": "NiAl(110) on SiC(110) (zinc blende structure)", "metal_structure": "caesium chloride", "model": "A clean film on a clean face, at 0 K. It is strained to a common cell with at least six of its atoms to a layer, and never to a smaller one or a multiple of that, even where the two lattices match, so it usually meets the face at many different sites. The work of adhesion is the work to part them, or twice the metal's surface energy if that is less. The contact angle follows from it by the Young–Dupré equation.", "method": "r²SCAN+rVV10 with PAW at 450 eV, in the DFT code. The learned potential PET-MAD searched for the face's reconstruction and the film's placing, and DFT relaxed the lowest that it found, with the ceramic's lower half held and the film's outer layers rigid. There is no dipole correction. Each material's crystal and surface energy, and an insulator's band edges, were calculated once beforehand, and aren't among this design's timed runs.", "check_against_measurements": {"summary": "This method failed its check. The work of adhesion was compared with published wetting, mostly read at second hand. Nearly all is of liquid drops, whose works were divided by 0.78, the median ratio of the liquids' measured tensions to the calculated surface energies. On 27 pairs, changes were 0.65 J/m² off, where 0.45 was allowed and predicting none gives 0.61, and the values were 0.7 J/m² too high on average, perhaps because the measured faces were oxidised. Changes of metal on one crystal were 0.44 off, against 0.70, and changes of crystal 0.92, against 0.36. The angle was not scored, and the height and the barrier are unchecked. Only six of the listed crystals were compared, and no film of Sb, Bi or a compound.", "properties": {}}, "warnings": ["A barrier below about 1 eV may be no barrier at all, since r²SCAN's Fermi level stops near its own conduction edge, which lies up to 0.8 eV below HSE06's.", "The film is perfectly ordered, and none of its elements is let gather at a face. Its contact angle is only formal."], "work_of_adhesion_J_per_m2": 2.86, "work_to_part_J_per_m2": 2.86, "work_to_part_before_sides_relax_J_per_m2": 4.21, "work_to_part_by_PET_MAD_J_per_m2": 2.41, "given_back_as_sides_relax_J_per_m2": {"film": 0.58, "ceramic": 0.78}, "contact_angle_degrees": 65, "metal_surface_energy_J_per_m2": 2.0, "ceramic_surface_energy_mean_of_both_faces_J_per_m2": 3.4, "first_layer_above_highest_ceramic_atom_angstrom": 1.8, "first_layer_to_nearest_ceramic_atom": {"Al–C": {"least_angstrom": 2.03, "mean_angstrom": 2.29, "film_atoms": 7, "film_atoms_near_the_least": 6, "near_means_within_angstrom": 0.35}, "Al–Si": {"least_angstrom": 2.41, "mean_angstrom": 2.65, "film_atoms": 7, "film_atoms_near_the_least": 4, "near_means_within_angstrom": 0.35}, "Ni–C": {"least_angstrom": 2.1, "mean_angstrom": 2.54, "film_atoms": 7, "film_atoms_near_the_least": 4, "near_means_within_angstrom": 0.35}, "Ni–Si": {"least_angstrom": 2.26, "mean_angstrom": 2.4, "film_atoms": 7, "film_atoms_near_the_least": 6, "near_means_within_angstrom": 0.35}}, "in_the_top_angstrom_of_a_cell_of_the_bare_face": "1 C and 1 Si", "area_angstrom2": 80.3, "film_principal_strains": [0.0529, -0.0559], "angle_as_laid_between_film_shortest_in_plane_bond_and_face_shortest_repeat_degrees": 32.2, "k_mesh": [3, 3, 1], "electron_barrier_with_HSE06_edges_eV": 0.63, "ceramic_HSE06_gap_on_its_mesh_eV": 2.22, "barrier_range_over_the_middle_atoms_eV": 0.24, "barrier_definition": "The bulk's HSE06 conduction edge, lined up on the electrostatic potential at the slab's middle atoms, less the slab's r²SCAN+rVV10 Fermi level. The range is the span of those atoms' line-ups. That span is between single sites of a thin, relaxed slab, and isn't the mean's error. In 173 test designs the innermost atoms alone moved the mean by at most about 0.25 eV.", "bulk_HSE06_and_r2SCAN_edges_seconds_on_16_CPUs": 9, "crystals": ["NiAl is indexed in Pm-3m, with a = 2.857 Å, as DFT relaxed it. It started from the Crystallography Open Database's entry 9008802, which PET-MAD relaxed first."], "structure_relaxed_by_PET_MAD": {"cell_angstrom": [[0.0, 8.703, 0.0], [-9.231, 0.0, 0.0], [0.0, 0.0, 26.697]], "elements": ["C", "C", "C", "C", "C", "C", "Si", "Si", "Si", "Si", "Si", "Si", "C", "C", "C", "C", "C", "C", "Si", "Si", "Si", "Si", "Si", "Si", "C", "C", "C", "C", "C", "C", "Si", "Si", "Si", "Si", "Si", "Si", "C", "C", "C", "C", "C", "C", "Si", "Si", "Si", "Si", "Si", "Si", "C", "C", "C", "C", "C", "C", "Si", "Si", "Si", "Si", "Si", "Si", "C", "C", "C", "C", "C", "C", "Si", "Si", "Si", "Si", "Si", "Si", "Al", "Al", "Al", "Al", "Al", "Al", "Al", "Ni", "Ni", "Ni", "Ni", "Ni", "Ni", "Ni", "Al", "Al", "Al", "Al", "Al", "Al", "Al", "Ni", "Ni", "Ni", "Ni", "Ni", "Ni", "Ni", "Al", "Al", "Al", "Al", "Al", "Al", "Al", "Ni", "Ni", "Ni", "Ni", "Ni", "Ni", "Ni", "Al", "Al", "Al", "Al", "Al", "Al", "Al", "Ni", "Ni", "Ni", "Ni", "Ni", "Ni", "Ni"], "positions_angstrom": [[-4.609, 3.303, 5.5], [-4.609, 7.654, 5.5], [-1.532, 3.303, 5.5], [-1.532, 7.654, 5.5], [-7.686, 3.303, 5.5], [-7.686, 7.654, 5.5], [-6.147, 8.504, 5.724], [-6.147, 4.153, 5.724], [-3.07, 8.504, 5.724], [-3.07, 4.153, 5.724], [-9.224, 8.504, 5.724], [-9.224, 4.153, 5.724], [-6.15, 1.123, 7.006], [-6.15, 5.474, 7.006], [-3.073, 1.123, 7.006], [-3.073, 5.474, 7.006], [-9.228, 1.123, 7.006], [-9.228, 5.474, 7.006], [-4.612, 2.186, 6.974], [-4.612, 6.537, 6.974], [-1.535, 2.186, 6.974], [-1.535, 6.537, 6.974], [-7.689, 2.186, 6.974], [-7.689, 6.537, 6.974], [-4.616, 3.264, 8.569], [-4.616, 7.615, 8.569], [-1.539, 3.264, 8.569], [-1.539, 7.615, 8.569], [-7.693, 3.264, 8.569], [-7.693, 7.615, 8.569], [-6.154, 0.0, 8.569], [-6.154, 4.352, 8.569], [-3.077, 0.0, 8.569], [-3.077, 4.352, 8.569], [0.0, 0.0, 8.569], [0.0, 4.352, 8.569], [-6.153, 1.096, 10.09], [-6.159, 5.446, 10.088], [-3.073, 1.088, 10.11], [-3.071, 5.436, 10.117], [-0.004, 1.084, 10.126], [-0.001, 5.437, 10.12], [-4.611, 2.179, 10.097], [-4.614, 6.515, 10.081], [-1.536, 2.174, 10.1], [-1.538, 6.522, 10.105], [-7.695, 2.177, 10.107], [-7.696, 6.529, 10.098], [-4.61, 3.307, 11.614], [-4.616, 7.615, 11.596], [-1.531, 3.265, 11.658], [-1.544, 7.596, 11.66], [-7.69, 3.284, 11.648], [-7.698, 7.642, 11.634], [-6.147, 0.01, 11.633], [-6.153, 4.364, 11.634], [-3.087, -0.023, 11.654], [-3.074, 4.353, 11.686], [-9.247, -0.017, 11.686], [-9.214, 4.352, 11.681], [-6.13, 1.131, 13.08], [-6.157, 5.476, 13.118], [-3.154, 1.04, 13.174], [-3.081, 5.384, 13.279], [-9.19, 1.047, 13.227], [-9.212, 5.421, 13.24], [-4.634, 2.238, 13.128], [-4.641, 6.554, 13.11], [-1.556, 2.086, 13.111], [-1.548, 6.454, 13.165], [-7.664, 2.154, 13.151], [-7.663, 6.515, 13.109], [-3.804, 5.837, 15.308], [-2.998, 1.748, 15.149], [-1.503, 7.762, 15.244], [-6.579, 4.734, 14.959], [-5.683, 0.948, 15.061], [-9.279, 4.043, 14.859], [-8.161, 8.707, 14.966], [-3.767, 8.201, 14.713], [-2.438, 3.996, 14.763], [-0.617, 1.664, 15.124], [-6.096, 7.18, 15.108], [-4.809, 3.241, 15.304], [-8.671, 6.379, 15.148], [-7.486, 2.573, 15.371], [-4.807, 7.89, 17.075], [-3.444, 4.086, 17.179], [-2.093, 9.265, 17.263], [-7.378, 6.703, 17.156], [-6.114, 2.969, 17.252], [-0.892, 5.502, 17.062], [-8.726, 1.753, 17.249], [-2.756, 6.848, 17.224], [-1.403, 3.052, 17.038], [-9.367, 7.966, 17.162], [-5.411, 5.373, 17.094], [-4.192, 1.577, 17.21], [-8.095, 4.334, 17.131], [-6.794, 9.181, 17.139], [-4.113, 6.08, 19.177], [-2.794, 2.35, 19.177], [-1.475, 7.324, 19.177], [-6.75, 4.837, 19.177], [-5.431, 1.107, 19.177], [-9.388, 3.594, 19.177], [-8.069, 8.567, 19.177], [-3.453, 8.567, 19.177], [-2.134, 4.837, 19.177], [-0.816, 1.107, 19.177], [-6.091, 7.324, 19.177], [-4.772, 3.594, 19.177], [-8.728, 6.08, 19.177], [-7.41, 2.35, 19.177], [-4.772, 7.945, 21.197], [-3.453, 4.215, 21.197], [-2.134, 9.189, 21.197], [-7.41, 6.702, 21.197], [-6.091, 2.972, 21.197], [-0.816, 5.459, 21.197], [-8.728, 1.729, 21.197], [-2.794, 6.702, 21.197], [-1.475, 2.972, 21.197], [-9.388, 7.945, 21.197], [-5.431, 5.459, 21.197], [-4.113, 1.729, 21.197], [-8.069, 4.215, 21.197], [-6.75, 9.188, 21.197]]}, "structure_relaxed_by_DFT": {"cell_angstrom": [[0.0, 8.703, 0.0], [-9.231, 0.0, 0.0], [0.0, 0.0, 26.697]], "elements": ["C", "C", "C", "C", "C", "C", "Si", "Si", "Si", "Si", "Si", "Si", "C", "C", "C", "C", "C", "C", "Si", "Si", "Si", "Si", "Si", "Si", "C", "C", "C", "C", "C", "C", "Si", "Si", "Si", "Si", "Si", "Si", "C", "C", "C", "C", "C", "C", "Si", "Si", "Si", "Si", "Si", "Si", "C", "C", "C", "C", "C", "C", "Si", "Si", "Si", "Si", "Si", "Si", "C", "C", "C", "C", "C", "C", "Si", "Si", "Si", "Si", "Si", "Si", "Al", "Al", "Al", "Al", "Al", "Al", "Al", "Ni", "Ni", "Ni", "Ni", "Ni", "Ni", "Ni", "Al", "Al", "Al", "Al", "Al", "Al", "Al", "Ni", "Ni", "Ni", "Ni", "Ni", "Ni", "Ni", "Al", "Al", "Al", "Al", "Al", "Al", "Al", "Ni", "Ni", "Ni", "Ni", "Ni", "Ni", "Ni", "Al", "Al", "Al", "Al", "Al", "Al", "Al", "Ni", "Ni", "Ni", "Ni", "Ni", "Ni", "Ni"], "positions_angstrom": [[-4.609, 3.303, 5.5], [-4.609, 7.654, 5.5], [-1.532, 3.303, 5.5], [-1.532, 7.654, 5.5], [-7.686, 3.303, 5.5], [-7.686, 7.654, 5.5], [-6.147, 8.504, 5.724], [-6.147, 4.153, 5.724], [-3.07, 8.504, 5.724], [-3.07, 4.153, 5.724], [-9.224, 8.504, 5.724], [-9.224, 4.153, 5.724], [-6.15, 1.123, 7.006], [-6.15, 5.474, 7.006], [-3.073, 1.123, 7.006], [-3.073, 5.474, 7.006], [-9.228, 1.123, 7.006], [-9.228, 5.474, 7.006], [-4.612, 2.186, 6.974], [-4.612, 6.537, 6.974], [-1.535, 2.186, 6.974], [-1.535, 6.537, 6.974], [-7.689, 2.186, 6.974], [-7.689, 6.537, 6.974], [-4.616, 3.264, 8.569], [-4.616, 7.615, 8.569], [-1.539, 3.264, 8.569], [-1.539, 7.615, 8.569], [-7.693, 3.264, 8.569], [-7.693, 7.615, 8.569], [-6.154, 0.0, 8.569], [-6.154, 4.352, 8.569], [-3.077, 0.0, 8.569], [-3.077, 4.352, 8.569], [0.0, 0.0, 8.569], [0.0, 4.352, 8.569], [-6.151, 1.104, 10.086], [-6.159, 5.453, 10.086], [-3.072, 1.098, 10.108], [-3.072, 5.443, 10.115], [-0.001, 1.096, 10.119], [-0.003, 5.448, 10.114], [-4.611, 2.187, 10.1], [-4.614, 6.522, 10.081], [-1.535, 2.184, 10.096], [-1.541, 6.533, 10.103], [-7.692, 2.186, 10.108], [-7.697, 6.537, 10.095], [-4.611, 3.312, 11.615], [-4.616, 7.625, 11.586], [-1.531, 3.277, 11.641], [-1.545, 7.609, 11.645], [-7.687, 3.294, 11.645], [-7.698, 7.654, 11.622], [-6.145, 0.016, 11.626], [-6.149, 4.371, 11.63], [-3.086, -0.014, 11.65], [-3.077, 4.362, 11.689], [-9.252, -0.007, 11.674], [-9.213, 4.36, 11.671], [-6.139, 1.143, 13.073], [-6.143, 5.495, 13.114], [-3.159, 1.054, 13.164], [-3.064, 5.4, 13.265], [-9.201, 1.068, 13.208], [-9.2, 5.444, 13.214], [-4.643, 2.248, 13.137], [-4.619, 6.582, 13.113], [-1.566, 2.114, 13.103], [-1.54, 6.493, 13.175], [-7.67, 2.175, 13.166], [-7.654, 6.53, 13.094], [-3.773, 5.828, 15.29], [-3.008, 1.742, 15.122], [-1.484, 7.742, 15.24], [-6.581, 4.717, 14.938], [-5.679, 0.936, 15.043], [-9.297, 4.058, 14.833], [-8.172, 8.711, 14.961], [-3.758, 8.196, 14.758], [-2.43, 3.96, 14.778], [-0.628, 1.672, 15.114], [-6.093, 7.159, 15.074], [-4.809, 3.243, 15.3], [-8.626, 6.363, 15.141], [-7.502, 2.564, 15.383], [-4.825, 7.861, 17.055], [-3.436, 4.078, 17.157], [-2.084, 9.263, 17.227], [-7.366, 6.695, 17.131], [-6.114, 2.959, 17.229], [-0.913, 5.49, 17.005], [-8.739, 1.728, 17.229], [-2.756, 6.876, 17.21], [-1.401, 3.039, 17.028], [-9.358, 7.93, 17.158], [-5.412, 5.347, 17.071], [-4.209, 1.538, 17.185], [-8.097, 4.331, 17.131], [-6.794, 9.185, 17.123], [-4.114, 6.072, 19.15], [-2.795, 2.342, 19.15], [-1.476, 7.316, 19.15], [-6.751, 4.829, 19.15], [-5.432, 1.099, 19.15], [-9.389, 3.586, 19.15], [-8.07, 8.559, 19.15], [-3.454, 8.559, 19.15], [-2.136, 4.829, 19.15], [-0.817, 1.099, 19.15], [-6.092, 7.316, 19.15], [-4.773, 3.586, 19.15], [-8.729, 6.072, 19.15], [-7.411, 2.342, 19.15], [-4.773, 7.937, 21.171], [-3.454, 4.207, 21.171], [-2.136, 9.181, 21.171], [-7.411, 6.694, 21.171], [-6.092, 2.964, 21.171], [-0.817, 5.451, 21.171], [-8.729, 1.721, 21.171], [-2.795, 6.694, 21.171], [-1.476, 2.964, 21.171], [-9.389, 7.937, 21.171], [-5.432, 5.451, 21.171], [-4.114, 1.721, 21.171], [-8.07, 4.207, 21.171], [-6.751, 9.18, 21.171]]}, "run_times": ["search of a film's placings with PET-MAD (128 atoms): 124 s on 16 vCPUs (AMD EPYC).", "r²SCAN+rVV10 relaxation of a slab, 5 runs (56 to 128 atoms): 51 to 461 s each on 16 vCPUs (AMD EPYC).", "r²SCAN+rVV10 levels of a slab (128 atoms): 53 s on 16 vCPUs (AMD EPYC)."]}